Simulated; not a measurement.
{"property": "capture of carriers at a defect's level", "host": "β-Si₃N₄", "formula": "Si3N4", "space_group": "P6_3/m", "defect": "P on a site of N", "symbol": "P_N", "level": "(+1/0)", "lies_on": "site 2 of N's 2 kinds (3 Si at a mean 1.74 Å in the crystal)", "method": "Every value is calculated by DFT, and not measured, in our plane-wave PAW DFT code. Each is under its method's name: the screened hybrid HSE06; DD-r²SCAN, which is r²SCAN with a share of 1/ε∞ = 0.248 of unscreened exact exchange; the middle-range hybrid HISS; or plain r²SCAN, whose gap is too narrow. The cell has 168 sites, on r²SCAN's lattice, with one mean-value k-point and smooth cutoffs centred on 480 eV (HSE06 and HISS) and 510 eV (DD-r²SCAN and r²SCAN). Each charge's start came from a search of many sites, shapes and spins in r²SCAN and HSE06. HSE06 relaxed those starts. To find two states that a downhill path joins, one charge's structure is then given the other charge and relaxed. Each method relaxed both states at those spins, and followed each along the line through the minima, with closed shells kept unpolarised. Lower electronic states were searched for at both minima's structures, and not at the other points. The points take a looser SCF tolerance than the default, which moved a test's energy by under 0.2 meV. Where the carrier leaves its orbital on the defect, the difference of the two curves is extended as a straight line. Levels have Kumagai and Oba's correction (Phys. Rev. B 89, 195205), and count from that method's own band edges. The ions beyond the cell are added, as a second vibration that a point charge displaces, to the relaxation energies, Huang–Rhys factors, light, barriers and cross-sections. Cross-sections follow Alkauskas, Yan and Van de Walle (Phys. Rev. B 90, 075202), on each method's anharmonic curves. All take HSE06's electron–phonon coupling with the bands within 26 meV of the edge, uncorrected for the cell's charge, and a point charge's Sommerfeld factor at HSE06's harmonic mean mass. That analysis is by our own code. There is no spin–orbit coupling, dispersion term, vibrational entropy or narrowing of the gap by vibrations.", "lab_check": {"result": "This kind missed most of the marks that were set before it was compared with measurements. Only its levels passed. The figures are HSE06's, mostly for Si, Ge and GaN, and no gate oxide or silicon nitride was checked.", "levels": "Passed in HSE06 and DD-r²SCAN, and missed in the other two. 55 of 57 were found, and missed by 0.13 eV on average (10% of the gap), and by up to 0.67. DD-r²SCAN's missed by 0.13, HISS's by 0.18 and r²SCAN's by 0.28. Differences within a host missed by 0.14 eV, which is 90% of their mean size, though those over 0.2 eV had the right sign in 93% of pairs. The only three in oxides (Ga₂O₃ and ZnO) were all about 0.4 eV too shallow (34 to 71% of their depth). HSE06's gaps of GaN and AlN are 8% too narrow, and the other hybrids' 5 to 16% too wide. Oxides' gaps may be further off.", "relaxation_energies": "Missed. 20 were too large by 0.17 eV on average (53% of the measured mean), as an offset and not a factor, and the other hybrids' were larger still. In GaN about 0.07 eV of that comes from how the measured ones are defined. Changes within a host were good to 28%, and those over 0.1 eV had the right sign in 96% of pairs. Ten phonon energies were 37% too low, largely as they leave out the ions beyond the cell.", "light": "Missed. All 16 energies were too low, by 0.45 eV on average (17%; DD-r²SCAN's missed by 12% and HISS's by 11%) and by up to 1.3 in ZnO, though changes over 0.2 eV within a host all had the right sign. Ten widths in GaN were within 11% on average, but their order was unreliable.", "cross_sections": "Missed badly. 30 of 44 got a value. The 16 that release under three times their relaxation energy were off by a median factor of 10, and by up to 10⁵. The other 14 were off by a median factor of about 6,000, and by up to 10¹⁰ or more, nearly all too low, as were all 7 at attractive centres.", "barriers": "Missed. The cross-sections' own had a value for only 11, which missed by 0.02 eV on average, or as much as their size. Of the 16 classical barriers on the curves, 8 were under 0.1 eV, and the rest were 0.12 to 2.3 eV. So a high barrier or a small cross-section here doesn't show that the real capture is slow."}, "known_error": "A random sample, of 69 levels of 25 defects, was repeated in HSE06 in a cell about twice as large, at one k-point. In gaps over 2 eV the levels moved by 0.3% of the gap on average, the relaxation energies by 1.5% of their mean and the barriers by 5% of theirs. In narrower gaps those were 1.3%, 7% and 27%, the last mostly in a few cases. Cross-sections typically moved under twofold, but at worst by over 10⁵ (in Ge). By the later, fuller set of those repeats, about one in nine distances between the minima, and one in seven Huang–Rhys factors, moved by 10% or more. Searching 26 crossings in all coordinates changed their barriers by about 20% of their mean, and lowered 5 by over 0.1 eV. In a small cell, VASP's HSE06 repeated 172 sums of the two relaxation energies to 0.3% of their mean in the wider gaps, and to 0.5% in the narrower. In one more it ended in another electronic state, and was 55% higher. A barrier that rests on an extended curve is rough. Searching 47 defects again, with three times the random moves, found a state that was over 0.1 eV lower at 5 of their 154 stable charges (3%), all in oxides.", "definitions": "Q is the mass-weighted distance along the straight line from the higher charge's minimum (x = 0) to the lower's (x = 1). A charge's relaxation energy is its energy at the other's structure above its own minimum. Its phonon energy is from the cell's curvature along Q about that minimum, and its Huang–Rhys factor counts the phonons in its relaxation. A barrier on the curves is the least classical energy at which the two states meet, with the carrier at its band's edge. Tunnelling or a crossing off the line can make a real activation energy far lower, and a repulsive centre's field adds to it. Marcus's is (released − λ)²/4λ, for the mean relaxation energy λ, where the two are within twofold. A capture is inverted if it releases more than the final charge's relaxation energy. Light's energies are vertical ones, between the level and that band's edge. They're given where they lie in the gap and both charges keep the carrier on the defect, and don't show that it glows. A width is at half height, for a Gaussian. It takes one vibration along the line for all those in the cell, and so is narrower than they would give wherever soft and stiff ones both take part. A cross-section is for direct capture by many phonons alone, into one final structure, and is the coefficient over √(3kT/m), with the density-of-states mass. It leaves out capture through excited or hydrogen-like states, other vibrations, Auger capture and light, so a real one can be far larger. The carrier is taken to be in its band, though many oxides trap holes by themselves. A host's atom between the sites, with an empty site beside it, has sometimes just swung aside by about 1 Å, with its bonds whole. A small v is a vacancy.", "notes_with_values_in_HSE06_unless_they_name_another_method": ["Some of these results are doubtful; see the notes after them."], "band_gap_eV": {"HSE06": 5.77, "DD-r²SCAN": 6.95, "HISS": 6.62, "r²SCAN": 4.99}, "level_above_valence_band_eV": {"HSE06": 0.85, "DD-r²SCAN": 1.41, "HISS": 1.34, "r²SCAN": 0.29}, "distance_between_the_minima_u½Å": {"HSE06": 4.37, "DD-r²SCAN": 4.04, "HISS": 3.96, "r²SCAN": 4.23}, "longest_move_of_an_atom_Å": {"HSE06": 0.7, "DD-r²SCAN": 0.65, "HISS": 0.64, "r²SCAN": 0.68}, "part_of_each_relaxation_energy_from_ions_beyond_the_cell_eV": 0.21, "states": [{"charge": 1, "net_spin_μB": 1, "structure_in_HSE06": "One P lies on a 3-fold site of N, with 3 Si at 2.11 to 2.17 Å.", "relaxation_is_a_rough_one_from_an_extended_curve_in": "r²SCAN", "relaxation_energy_eV": {"HSE06": 1.06, "DD-r²SCAN": 1.12, "HISS": 1.15, "r²SCAN": 0.85}, "phonon_energy_meV": {"HSE06": 24, "DD-r²SCAN": 26, "HISS": 26, "r²SCAN": 23}, "Huang_Rhys_factor": {"HSE06": 37.0, "DD-r²SCAN": 37.0, "HISS": 38.0, "r²SCAN": 29.0}}, {"charge": 0, "net_spin_μB": 0, "structure_in_HSE06": "One P lies 0.75 Å from a 3-fold site of N, with 3 Si at 2.09 to 2.11 Å.", "relaxation_energy_eV": {"HSE06": 1.1, "DD-r²SCAN": 1.07, "HISS": 1.07, "r²SCAN": 1.05}, "phonon_energy_meV": {"HSE06": 25, "DD-r²SCAN": 25, "HISS": 25, "r²SCAN": 24}, "Huang_Rhys_factor": {"HSE06": 38.0, "DD-r²SCAN": 36.0, "HISS": 36.0, "r²SCAN": 36.0}}], "electron_capture": {"reaction": "P_N(+1) + e⁻ → P_N(0)", "centre": "attractive", "energy_released_eV": {"HSE06": 4.92, "DD-r²SCAN": 5.54, "HISS": 5.28, "r²SCAN": 4.7}, "barrier_rests_on_an_extended_curve_in": "HSE06, DD-r²SCAN, HISS and r²SCAN", "barrier_on_the_curves_eV": {"HSE06": "over 2.5", "DD-r²SCAN": "over 2.5", "HISS": "over 2.5", "r²SCAN": "over 2.5"}, "Marcus's_barrier_eV": {"HSE06": "over 2.5", "DD-r²SCAN": "over 2.5", "HISS": "over 2.5", "r²SCAN": "over 2.5"}, "emitted_light_eV": {"HSE06": 3.82, "DD-r²SCAN": 4.46, "HISS": 4.22, "r²SCAN": 3.65}, "its_width_at_0_K_eV": {"HSE06": 0.46, "DD-r²SCAN": 0.47, "HISS": 0.47, "r²SCAN": 0.46}, "absorbed_light_that_frees_the_carrier_eV": {"DD-r²SCAN": 6.66, "HISS": 6.44}, "doubts_on_the_cross_section": "In HSE06 the capture releases over three times its relaxation energy, where one vibration gives far too little, and other routes usually take over. An attractive centre often captures much faster through its hydrogen-like states.", "direct_multiphonon_cross_section_at_300_K_cm²": {"HSE06": "under 1e-24", "DD-r²SCAN": "under 1e-24", "HISS": "under 1e-24", "r²SCAN": "under 1e-24"}, "in_HSE06": {"coupling_eV_per_u½Å": 0.048, "coupling_taken_at": "P_N(0)", "Sommerfeld_factor_at_300_K": 14.0}}, "hole_capture": {"reaction": "P_N(0) + h⁺ → P_N(+1)", "centre": "neutral", "energy_released_eV": {"HSE06": 0.85, "DD-r²SCAN": 1.41, "HISS": 1.34, "r²SCAN": 0.29}, "barrier_rests_on_an_extended_curve_in": "DD-r²SCAN, HISS and r²SCAN", "barrier_on_the_curves_eV": {"HSE06": 0.02, "DD-r²SCAN": 0.03, "HISS": 0.01}, "Marcus's_barrier_eV": {"HSE06": 0.01, "DD-r²SCAN": 0.02, "HISS": 0.01, "r²SCAN": 0.12}, "emitted_light_eV": {"DD-r²SCAN": 0.29, "HISS": 0.19}, "absorbed_light_that_frees_the_carrier_eV": {"HSE06": 1.95, "DD-r²SCAN": 2.49, "HISS": 2.41, "r²SCAN": 1.33}, "direct_multiphonon_cross_section_at_300_K_cm²": {"HSE06": 1.1e-14, "DD-r²SCAN": 6.4e-15, "HISS": 9.2e-15, "r²SCAN": 1.6e-16}, "its_range_among_the_hybrids_in_decades": 0.2, "in_HSE06": {"coupling_eV_per_u½Å": 0.018, "coupling_taken_at": "P_N(+1)", "Sommerfeld_factor_at_300_K": 1.0, "coefficient_at_300_K_cm³_per_s": 1.3e-07, "cross_section_cm²": {"150 K": 1.7e-14, "450 K": 8.3e-15}, "its_activation_energy_near_300_K_eV": -0.02}}, "agreement_between_methods": {"the_level_lies": {"in the gap's lower half": "HSE06, DD-r²SCAN, HISS and r²SCAN"}, "the_lower_barrier_on_the_curves_is": {"the hole's": "HSE06, DD-r²SCAN, HISS and r²SCAN"}, "the_electron's_capture_is": {"inverted": "HSE06, DD-r²SCAN, HISS and r²SCAN"}, "the_hole's_capture_is": {"not inverted": "HSE06 and r²SCAN", "inverted": "DD-r²SCAN and HISS"}, "range_of_λ_among_the_hybrids_as_percent_of_its_mean": 3}, "atoms_in_HSE06": {"orbital_that_takes_the_carrier": "By Löwdin's projections at x = 0.5 and one k-point, which can make like atoms differ, it has 68% on P1 (mostly p), and 1% on the half of the atoms that is furthest from the defect.", "bonds_and_near_distances_that_change_most_Å_from_+1_to_0": ["Si3–P1 2.168 → 2.092", "Si4–N3 1.778 → 1.747", "Si5–N3 1.781 → 1.752", "N3–Si6 1.780 → 1.751", "Si1–N2 1.715 → 1.742", "Si2–N1 1.715 → 1.742"], "columns": "atom | place at x = 0, in Å from the defect's middle | move to x = 1, in Å | moments at x = 0 and 1, in μB | Bader charges likewise", "nearest_atoms": ["P1 | 0.00 0.00 0.00 | -0.41 0.57 0.00 | 0.60 0.00 | -1.51 -1.99", "Si1 | -1.06 -0.69 -1.69 | 0.02 0.05 0.08 | 0.04 0.00 | 3.09 3.04", "Si2 | -1.06 -0.69 1.69 | 0.02 0.05 -0.08 | 0.04 0.00 | 3.09 3.03", "Si3 | 1.82 1.18 0.00 | -0.19 -0.10 0.00 | 0.02 0.00 | 3.10 3.06", "N1 | -2.59 0.05 1.50 | -0.07 -0.09 0.02 | 0.02 0.00 | -2.38 -2.39", "N2 | -2.59 0.05 -1.50 | -0.07 -0.09 -0.02 | 0.02 0.00 | -2.38 -2.39", "Si4 | 4.41 0.52 -0.01 | -0.05 0.01 0.00 | 0.00 0.00 | 3.19 3.19", "N3 | 3.91 2.23 -0.01 | 0.14 0.02 0.00 | 0.00 0.00 | -2.37 -2.38", "Si5 | 4.00 3.23 1.47 | 0.03 -0.01 -0.01 | 0.00 0.00 | 3.19 3.19", "Si6 | 4.00 3.23 -1.48 | 0.03 -0.01 0.01 | 0.00 0.00 | 3.19 3.19"]}, "curves_in_HSE06": {"columns": "x | Q in u½Å | the cell's energy in eV above its own minimum, of P_N(+1) | of P_N(0). Brackets mark a point that the curve leaves out, as one charge's electrons are changing their state there or before it, and a dash one that wasn't obtained.", "points": ["-1.06 | -4.63 | 2.627 | (4.783)", "-0.82 | -3.60 | 1.434 | 3.360", "-0.59 | -2.57 | 0.644 | 2.328", "-0.35 | -1.52 | 0.198 | 1.600", "0.00 | 0.00 | 0.000 | 0.895", "0.17 | 0.73 | 0.034 | 0.648", "0.33 | 1.46 | 0.123 | 0.441", "0.50 | 2.18 | 0.257 | 0.267", "0.67 | 2.91 | 0.427 | 0.129", "0.83 | 3.64 | 0.629 | 0.035", "1.00 | 4.37 | 0.850 | 0.000", "1.34 | 5.85 | (1.195) | 0.186", "1.60 | 6.97 | – | 0.629", "1.86 | 8.13 | – | 1.411", "2.14 | 9.36 | – | 2.588"]}, "host_crystal": {"primitive_cell_Å": ["0.0000 0.0000 -2.9061", "3.8027 -6.5865 0.0000", "-7.6055 0.0000 0.0000"], "supercell_matrix": [[0, 2, 1], [0, 1, -1], [-4, -1, 0]], "nearest_image_Å": 13.2, "means_over_directions_in_r²SCAN": {"optical_permittivity": 4.02, "static_permittivity": 7.75, "mean_longitudinal_optical_phonon_meV": 130}, "masses_of_one_band_and_valley_in_HSE06": {"electron": {"density_of_states": 0.71, "harmonic_mean": 0.47}, "hole": {"density_of_states": 1.0, "harmonic_mean": 0.96}}}, "notes_on_the_results": {"notes_with_values_in_HSE06_unless_they_name_another_method": ["This P_N(+1) lies 0.71 eV above the lowest that was found at that charge, which lies on site 1 of N's 2 kinds (3 Si at a mean 1.73 Å in the crystal). The level between the two charges' lowest states, which needs a change of site, is at 1.56 eV from the valence band's edge.", "P_N(+1) is never the lowest charge (a negative U), by at least 0.04 eV: +2 and 0 are equal at 1.61 eV from the valence band's edge, though their lowest states and its own aren't all on one kind of site.", "In HSE06, DD-r²SCAN, HISS and r²SCAN an atom moves by over 0.6 Å, so one straight vibration describes the change only roughly."]}, "run_times": ["HSE06 relaxation and search for lower electronic states in our DFT code, 4 runs (168 atoms): 16 to 26 s each on one H100.", "HSE06 in our DFT code: both charges' relaxations, the points of both curves, and the searches for lower electronic states (168 atoms): 124 s on one H100.", "HSE06 relaxation of the perfect supercell, and band edges in the primitive cell, in our DFT code (168 atoms): 27 s on one H200.", "HSE06 electron–phonon couplings with the band edges in our DFT code (168 atoms): 100 s on one H100.", "DD-r²SCAN in our DFT code: both charges' relaxations, the points of both curves, and the searches for lower electronic states (168 atoms): 160 s on one H100.", "DD-r²SCAN relaxation of the perfect supercell, and band edges in the primitive cell, in our DFT code (168 atoms): 17 s on one H200.", "HISS in our DFT code: both charges' relaxations, the points of both curves, and the searches for lower electronic states (168 atoms): 183 s on one H100.", "HISS relaxation of the perfect supercell, and band edges in the primitive cell, in our DFT code (168 atoms): 37 s on one H200.", "r²SCAN in our DFT code: both charges' relaxations, the points of both curves, and the searches for lower electronic states (168 atoms): 990 s on 32 vCPUs (Intel Xeon).", "r²SCAN relaxation of the perfect supercell, and band edges in the primitive cell, in our DFT code (168 atoms): 12 s on 32 vCPUs (AMD EPYC)."]}